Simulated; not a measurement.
{"formula": "Ba2Ca2P2O", "space_group": "I4/mmm", "property": "band gap", "method": {"name": "HSE06, without phonons or spin–orbit coupling, but for the values that name the coupling", "program": "dft", "known_error": "In our tests on 150 semiconductors to which it gave 1 to 4 eV, HSE06 missed the measured gap by 0.3 eV on average, and was up to about 1 eV too narrow in ionic ones."}, "notes": ["Coordinates of k are in the reciprocal axes of the conventional cell."], "values": {"band_gap_eV": 1.14, "gap_type": "direct", "valence_top_at": "zone-boundary point k = (0, 0, 1)", "conduction_bottom_at": "zone-boundary point k = (0, 0, 1)", "least_direct_gap_eV": 1.14, "band_gap_with_spin_orbit_eV": 1.09}, "structure": {"cell": {"a": 4.629, "c": 16.609}, "sites": [["Ba", "4e", 0, 0, 0.1706], ["Ca", "4c", 0, 0.5, 0], ["P", "4e", 0, 0, 0.3759], ["O", "2a", 0, 0, 0]], "relaxed_in": "r²SCAN+rVV10", "starting_structure": "a calculated one, made by putting other elements into a structure from the Materials Project or the Crystallography Open Database and relaxing it with the learned potential PET-OMat"}, "ground_state": {"method": "r²SCAN+rVV10", "program": "dft", "energy_above_hull_meV_per_atom": 0, "band_gap_eV": 0.76, "magnetic_order": "none"}, "notes_on_the_results": {"notes": ["The gap with spin–orbit coupling is HSE06's, less the 0.05 eV that the coupling takes from the gap in r²SCAN on this structure."]}, "run_times": {"this_property": ["HSE06 single point with band energies (7 atoms, 147 k-points, bands at 1 k-point): 23 s on 16 vCPUs (AMD EPYC).", "r²SCAN single point, 2 runs (7 atoms): 8 s (75 k-points) and 11 s (243 k-points) on 4 vCPUs (AMD EPYC).", "r²SCAN single point with band energies, 2 runs (7 atoms, 147 k-points): 8 s (bands at 3 k-points) and 16 s (bands at 88 k-points) on 4 vCPUs (AMD EPYC).", "r²SCAN+SOC single point with band energies (7 atoms, 100 k-points, with a search for the band edges over many further k-points): 10 s on 16 vCPUs (AMD EPYC).", "Together these used 12 vCPU-minutes.", "Of these, the runs added for a study of the band edges with spin–orbit coupling (methods run: r²SCAN, r²SCAN+SOC) used 5.5 vCPU-minutes.", "A calculation may also rest on runs that weren't added for it."]}}